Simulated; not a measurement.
{"formula": "RbKSeS", "space_group": "P3m1", "property": "spin–orbit splittings at the band edges", "method": {"name": "r²SCAN with spin–orbit coupling", "program": "dft", "known_error": "In our tests on 11 semiconductors with no atom heavier than tellurium, r²SCAN's split-off energies were typically 5% under the measured ones (in Carrier and Wei, arXiv:cond-mat/0403409), while its gaps are usually too narrow, and its spin splittings have had only one test against measurement (Sakano et al., arXiv:1205.3005)."}, "notes": ["The bands, and so the gap, were made self-consistent with spin–orbit coupling, with no atom moved.", "Coordinates of k are in the reciprocal axes of the conventional cell.", "The remaining notes are on the crystal's structure and ground state.", "The gap in r²SCAN+rVV10 is typically 20 to 30% too narrow, by our tests."], "structure": {"cell": {"a": 5.155, "c": 5.89}, "sites": [["Rb", "1a", 0, 0, 0], ["K", "1b", "1/3", "2/3", 0.471], ["Se", "1c", "2/3", "1/3", 0.6812], ["S", "1c", "2/3", "1/3", 0.2928]], "relaxed_in": "r²SCAN+rVV10", "starting_structure": "a calculated one from the Alexandria database"}, "values": {"r²SCAN_gap_without_the_coupling_eV": 1.34, "r²SCAN_gap_with_the_coupling_eV": 1.26, "valence_top_at": "Γ", "conduction_bottom_at": "near k = (0.01, 0, 0.5)", "valence_spin_splitting_meV": 0, "valence_spin_splitting_coefficient_α_eV_Å": "under 0.05", "conduction_spin_splitting_meV": 1, "conduction_spin_splitting_coefficient_α_eV_Å": "under 0.05"}, "ground_state": {"method": "r²SCAN+rVV10", "program": "dft", "energy_above_hull_meV_per_atom": 19, "magnetic_order": "none"}, "notes_on_the_results": {"notes": ["Without the coupling, neither edge is a threefold level that lies clear of the other bands, so no split-off energy is given.", "Spins at the valence edge: the band's two branches lie within 1 meV of each other. Near Γ they have no splitting that is linear in k, or one with a coefficient under 0.05 eV Å.", "Spins at the conduction edge: the band's two branches lie 1.4 meV apart. The edge lies 0.015 Å⁻¹ from A, where time reversal makes them meet, and under 1 meV lower than the band there. Near A they have no splitting that is linear in k, or one with a coefficient under 0.05 eV Å. The fit gives about 0.049, which is too small to be resolved here."]}, "run_times": {"this_property": ["r²SCAN single point, 2 runs (4 atoms): 4 s (7×7×7 k-mesh) and 6 s (100 k-points) on 4 vCPUs.", "r²SCAN single point with band energies, 2 runs (4 atoms, 100 k-points): 4 s (bands at 17 k-points) and 11 s (bands at 79 k-points) on 4 vCPUs.", "r²SCAN+SOC single point with band energies (4 atoms, 100 k-points, with a search for the band edges over many further k-points): 14 s on 16 vCPUs (Intel Xeon).", "Together these used 5.4 vCPU-minutes."]}}